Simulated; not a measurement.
{"formula": "K7Cu3O8", "space_group": "P-1", "property": "band gap", "method": {"name": "HSE06, without phonons or spin–orbit coupling, but for the values that name the coupling", "program": "dft", "known_error": "In our one test on a compound with trivalent Cu, Ag or Au, the mixed-valent AgO, HSE06's gap was a few tenths of an eV narrower than the measured one, though it often overstates other metals' gaps between d levels."}, "notes": ["If this gap lies between the filled and the empty d levels of Cu, HSE06 may overstate it, since in pyrite it sets such levels over 1 eV farther apart than GW does (Zhang and Jiang, 2021, Front. Chem. 9, 747972).", "Coordinates of k are in the reciprocal axes of the conventional cell."], "values": {"band_gap_eV": 2.62, "gap_type": "indirect", "valence_top_at": "zone-boundary point k = (0, 0.5, 0.5)", "conduction_bottom_at": "Γ", "least_direct_gap_eV": 2.65, "least_direct_gap_at": "zone-boundary point k = (0.5, 0, 0)", "band_gap_with_spin_orbit_eV": 2.62}, "structure": {"cell": {"a": 6.026, "b": 6.721, "c": 8.496, "alpha": 70.73, "beta": 75.71, "gamma": 86.37}, "sites": [["K", "1a", 0, 0, 0], ["K", "2i", 0.2651, 0.4033, 0.1103], ["K", "2i", 0.2573, 0.3644, 0.54], ["K", "2i", 0.3893, 0.8459, 0.2159], ["Cu", "1b", 0, 0, 0.5], ["Cu", "2i", 0.2511, 0.7566, 0.7298], ["O", "2i", 0.0524, 0.9891, 0.704], ["O", "2i", 0.1311, 0.7394, 0.5482], ["O", "2i", 0.3534, 0.8071, 0.8975], ["O", "2i", 0.4033, 0.5119, 0.752]], "relaxed_in": "r²SCAN", "starting_structure": "a calculated one from the Open Quantum Materials Database"}, "ground_state": {"method": "r²SCAN", "program": "dft", "energy_above_hull_meV_per_atom": 3, "band_gap_eV": 1.36, "magnetic_order": "none"}, "notes_on_the_results": {"notes": ["Spin–orbit coupling doesn't change the gap in r²SCAN on this structure, and so is taken not to change HSE06's.", "In hindsight, the test on AgO probably shows no error of HSE06's."]}, "run_times": {"this_property": ["HSE06 single point with band energies (18 atoms, 48 k-points, bands at 5 k-points): 35 s on 32 vCPUs (Intel Xeon).", "r²SCAN+SOC single point with band energies (18 atoms, 36 k-points, with a search for the band edges over many further k-points): 32 s on 16 vCPUs (Intel Xeon).", "Together these used 27 vCPU-minutes.", "Of these, the runs added for a study of the band edges with spin–orbit coupling (methods run: r²SCAN+SOC) used 8.5 vCPU-minutes.", "A calculation may also rest on runs that weren't added for it."]}}